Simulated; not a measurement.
{"formula": "ZrTiSi2", "space_group": "Pmn2_1", "property": "orbital make-up of the electronic states", "method": {"name": "r²SCAN, with Löwdin's projections of the states", "program": "our DFT code", "known_error": "In our tests on 61 crystals, our DFT code and VASP agreed within 0.05 eV on a centre and 1 point on a share nine times in ten, but another choice of orbitals often changes a share by 10 to 60% of itself, and typically moves a centre by 0.1 eV, or by 0.3 for an early metal's d and 0.7 for a metal's p."}, "notes": ["Our DFT code projects the states on free atoms' orbitals, made orthogonal by Löwdin's method, and our own script averages over energy, so counts and shares are approximate.", "A shell's centre is the mean energy of the middle 80% of its filled states, over all its element's atoms, and its marks are the means around their 10% and 90% points. Its count includes its share of the bonds, so a formally empty shell has one too.", "Energies are from the Fermi level, and states are counted down to −17 eV. A shell may have gaps between its marks, so its centre is a mean and needn't be a level. Weight in a distant band can pull a mark far out, and the centre too.", "Densities of states are of both spins, and are converged to about 5%, except beside narrow peaks and in dips. Those at the Fermi level are averaged over about 0.1 eV, so beside a steep edge they take in its tail.", "The rest of the states lies in shells that aren't named, such as most elements' outer s, or in no orbital, as between the atoms. Most metals' empty p shells aren't projected on, so their neighbours' counts and shares take in part of that weight."], "structure": {"cell": {"a": 3.713, "b": 6.755, "c": 5.173}, "sites": [["Zr", "2a", 0, 0.076, 0], ["Ti", "2a", 0, 0.5744, 0.2479], ["Si", "2a", 0, 0.2224, 0.5145], ["Si", "2a", 0, 0.6907, 0.7339]], "relaxed_in": "r²SCAN", "starting_structure": "a calculated one from the Open Quantum Materials Database"}, "values": {"filled_shells": {"Zr 4d": {"electrons_per_atom": 3.3, "centre_eV": -2.4, "lower_mark_eV": -6.5, "upper_mark_eV": -0.6}, "Ti 3d": {"electrons_per_atom": 3.1, "centre_eV": -1.93, "lower_mark_eV": -5.4, "upper_mark_eV": -0.5}, "Si 3p": {"electrons_per_atom": 2.9, "centre_eV": -3.85, "lower_mark_eV": -7.7, "upper_mark_eV": -1.7}}, "states_at_the_fermi_level_per_eV_per_atom": 0.24, "mean_states_per_eV_per_atom_in_ranges_from_the_fermi_level": {"−1.5 to 0 eV": 0.52, "−0.3 to 0 eV": 0.27, "0 to 0.3 eV": 0.29, "0 to 1.5 eV": 0.59}, "shares_at_the_fermi_level_percent": {"Ti 3d": 48, "Zr 4d": 34, "Si 3p": 11, "the rest": 7}, "states_at_the_fermi_level_per_eV_per_atom_of_its_element": {"Zr 4d": 0.33, "Ti 3d": 0.47, "Si 3p": 0.052}}, "ground_state": {"method": "r²SCAN", "program": "our DFT code", "energy_above_hull_meV_per_atom": 20, "magnetic_order": "none"}, "notes_on_the_results": {"notes": ["Within 1.5 eV of the Fermi level the density of states, per eV and atom and averaged over about 0.1 eV, is highest (1.03) at the upper end of that range. Within 1.5 eV of the Fermi level it is lowest (0.22) at −0.05 eV."]}, "run_times": {"this_property": ["Our DFT code, r²SCAN single point with density of states (8 atoms, 420 k-points, 2,340-point k-mesh for the density of states): 26 s on 16 vCPUs (AMD EPYC)."]}}